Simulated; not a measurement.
{"formula": "MnCuSb2", "space_group": "Amm2", "property": "Bader charges", "method": {"name": "r²SCAN, with Bader's analysis of the density", "program": "our DFT code", "known_error": "In our tests on over 100 crystals, our DFT code's and VASP's mean charges of an element differed by 0.01 e in the median, and by about 0.3 e at most, in perchlorates, where our DFT code's match a calculation with all the electrons."}, "notes": ["Sites are numbered by element in the order of the structure's list, and are given only where an element's atoms differ by 0.05 e or more.", "A Bader charge is not an oxidation state: in a salt it's usually smaller, and in an alloy it also counts how the atoms share the space.", "Our own script averages the atoms' charges, and gives any maximum of the density on a bond between two like atoms of a non-metal or metalloid to those atoms.", "Electrons between the atoms, as in an electride, count as an atom's unless the density has a maximum there.", "The values leave out spin–orbit coupling.", "The remaining notes are on the crystal's structure and ground state.", "r²SCAN can give a metal moments that are too large, or that the real one lacks, and can choose the wrong order."], "caution": "The crystal's structure or ground state is in some doubt; see the notes after the results.", "structure": {"cell": {"a": 4.019, "b": 3.832, "c": 10.111}, "sites": [["Mn", "2a", 0, 0, 0], ["Cu", "2b", 0.5, 0, 0.1702], ["Sb", "2a", 0, 0, 0.7183], ["Sb", "2b", 0.5, 0, 0.4397]], "relaxed_in": "r²SCAN", "starting_structure": "a calculated one from the Alexandria database"}, "values": {"mean_charges_e": {"Mn": 0.62, "Cu": -0.14, "Sb": -0.24}, "charges_of_unlike_sites_e": {"Sb1": -0.19, "Sb2": -0.3}, "mean_basin_volumes_Å3": {"Mn": 12.9, "Cu": 14.3, "Sb": 25.3}}, "ground_state": {"method": "r²SCAN", "program": "our DFT code", "energy_above_hull_meV_per_atom": 150, "magnetic_order": "ferromagnetic"}, "notes_on_the_results": {"notes": ["The remaining notes are on the crystal's structure and ground state.", "Another structure of this formula, one built by analogy in space group P-3m1, lies 105 meV per atom below the crystal."]}, "run_times": {"this_property": ["Our DFT code, r²SCAN single point with Bader charges (4 atoms, 3,024 k-points, spin-polarised): 1.8 min on 16 vCPUs (Intel Xeon)."]}}